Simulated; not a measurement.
{"formula": "Sr2RhAg3Sn4", "space_group": "P-4m2", "property": "relaxed structure and formation energy", "method": {"name": "r²SCAN", "program": "dft", "known_error": "On alloys and other crystals with few anions or none in our tests, it missed measured formation enthalpies by 0.05 eV per atom and volumes by 1.5% on average. Its competing phases and elements may have used any of our builds. Put on one zero, their energies agreed within 0.13 meV per atom in nine of ten, but about one magnetic run in fifty ended in another state."}, "notes": ["A learned potential took the relaxation's first steps, and DFT finished it. No distortion of lower symmetry was looked for, except any that an order of spins or orbitals brings, so the crystal may be unstable against one.", "The values with spin–orbit coupling rest on a further run, with no atom moved. All the others leave it out.", "The hull is built from a list of measured and predicted phases of these elements, in the same method. Most of those were relaxed by a learned potential and then loosely by DFT, which in a few left the potential's cell as it was.", "In our tests the cohesive energies of 22 transition metals missed by 0.4 eV per atom on average, and a compound carries its elements' errors in proportion.", "The states at the Fermi level are averaged over about 0.1 eV.", "A label such as Ag1 counts that element's sites, in the structure's order.", "The formation energy is relative to fcc Sr (ferromagnetic in r²SCAN, unlike the real metal; the moments lower that metal by about 8 meV per Sr atom), fcc Rh, fcc Ag and grey Sn.", "Our list of phases has no other structure of this formula, so none was compared.", "r²SCAN puts grey tin, the reference for Sn, about 0.1 eV per atom too far below white tin, the metal (against the real difference in Mehl et al., arXiv:2010.07168). So a metal's formation energy can be about 0.1 eV too high for each Sn atom, as our fit to measured intermetallics also finds, with a wide scatter. That changes its energy above the hull only where elemental Sn is a competing phase."], "values": {"formation_energy_eV_per_atom": -0.405, "energy_above_hull_meV_per_atom": 75, "cohesive_energy_eV_per_atom": 3.47, "band_gap_eV": 0.0, "states_at_fermi_level_per_eV_per_atom": 0.48, "unenhanced_sommerfeld_coefficient_mJ_per_K2_per_mol_of_atoms": 1.13, "density_g_per_cm3": 7.23, "volume_Å3_per_atom": 24.73, "magnetic_order": "none", "formation_energy_with_spin_orbit_eV_per_atom": -0.405, "band_gap_with_spin_orbit_eV": 0.0, "states_at_fermi_level_with_spin_orbit_per_eV_per_atom": 0.48, "dimensions_of_bonding": 3, "is_polar": false, "nearest_neighbours_Å": {"Ag–Sn": 2.69, "Rh–Sn": 2.69, "Sr–Ag": 3.55}, "neighbours": {"Sr": "6 Ag (4 at 3.55 and 2 at 3.59 Å), 8 Sn (4 at 3.58 and 4 at 3.76 Å) and 2 Rh at 3.59 Å [1 more Sn at 4.07 Å]", "Rh": "4 Sn at 2.69 Å, 4 Ag at 3.30 Å and 4 Sr at 3.59 Å", "Ag1": "4 Sn at 2.69 Å, 4 Rh at 3.30 Å and 4 Sr at 3.59 Å", "Ag2": "5 Sn (1 at 2.72 and 4 at 2.85 Å) and 4 Sr at 3.55 Å", "Sn1 and Sn2": "4 Ag at 2.85 Å, 4 Sn at 3.30 Å and 4 Sr at 3.76 Å [distorted cuboctahedron]", "Sn3": "2 Rh at 2.69 Å, 3 Ag (2 at 2.69 and 1 at 2.72 Å) and 4 Sr at 3.58 Å [1 more Sr at 4.07 Å]"}, "lowest_mixture_of_other_formulas": [{"formula": "SrAg2Sn2", "space_group": "I4/mmm", "share_of_atoms": 0.375, "formation_energy_eV_per_atom": -0.381, "structure_is_from": "the Materials Project"}, {"formula": "SrAgSn", "space_group": "Imm2", "share_of_atoms": 0.3, "formation_energy_eV_per_atom": -0.578, "structure_is_by_analogy": true}, {"formula": "SrRh4Sn6", "space_group": "I-42m", "share_of_atoms": 0.275, "formation_energy_eV_per_atom": -0.594, "structure_is_from": "OQMD"}, {"formula": "Ag", "share_of_atoms": 0.05}], "energy_above_that_mixture_meV_per_atom": 75}, "structure": {"cell": {"a": 4.663, "c": 11.37}, "sites": [["Sr", "2g", 0, 0.5, 0.2406], ["Rh", "1a", 0, 0, 0], ["Ag", "1b", 0.5, 0.5, 0], ["Ag", "2g", 0, 0.5, 0.6437], ["Sn", "1c", 0.5, 0.5, 0.5], ["Sn", "1d", 0, 0, 0.5], ["Sn", "2g", 0, 0.5, 0.8828]], "relaxed_in": "r²SCAN", "before_relaxation": {"source": "a calculated one from the Alexandria database", "space_group": "P-4m2", "cell": {"a": 4.723, "c": 11.377}, "sites": [["Sr", "2g", 0, 0.5, 0.2389], ["Rh", "1a", 0, 0, 0], ["Ag", "1b", 0.5, 0.5, 0], ["Ag", "2g", 0, 0.5, 0.6438], ["Sn", "1c", 0.5, 0.5, 0.5], ["Sn", "1d", 0, 0, 0.5], ["Sn", "2g", 0, 0.5, 0.884]]}}, "notes_on_the_results": {"notes": ["No lower state came from starting with parallel or opposed spins."]}, "run_times": {"relaxation_and_ground_state": ["The learned potential PET-MAD, first guess at the structure, which DFT may not use (10 atoms): 12 s on 4 vCPUs (Intel Xeon).", "r²SCAN single point, 8 runs: from 13 s (10 atoms, 128 k-points, light settings) to 62 s (20 atoms, 64 k-points, spin-polarised, light settings) on 4 vCPUs (AMD EPYC), summing to 3.9 min.", "r²SCAN single point (20 atoms, 64 k-points, spin-polarised, light settings): 33 s on 16 vCPUs (AMD EPYC).", "r²SCAN relaxation (10 atoms, 144 k-points, 4 steps): 25 s on 4 vCPUs (AMD EPYC).", "r²SCAN relaxation (10 atoms, 384 k-points, 5 steps): 17 s on 16 vCPUs (AMD EPYC).", "r²SCAN single point with band energies (10 atoms, 196 k-points, bands at 101 k-points): 17 s on 16 vCPUs (AMD EPYC).", "r²SCAN single point with density of states (10 atoms, 147 k-points, 1,176-point k-mesh for the density of states): 16 s on 16 vCPUs (AMD EPYC).", "r²SCAN+SOC single point with density of states (10 atoms, 147 k-points, 1,176-point k-mesh for the density of states): 65 s on 16 vCPUs (AMD EPYC).", "Together these used 57 vCPU-minutes."]}}